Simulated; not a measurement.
{"material": "amorphous Zr₄₈La₂₆Si₁₄Ti₁₂ oxide", "nominal_atomic_percent": {"La": 9.06, "O": 65.16, "Si": 4.88, "Ti": 4.18, "Zr": 16.72}, "how_its_cells_were_made": "The learned potential PET-MAD-S 1.6 cooled 6 melts of about 100 atoms (starting temperature 3900 to 4300 K) at 85 to 95 K/ps, with its pressure corrected to DFT's, to 45% of their starting temperature, and then to 300 K in a few ps. VASP, in r²SCAN+rVV10 without spin, then relaxed each glass's atoms and volume at 0 K. Springs kept the hot anions from pairing. So fast a quench leaves more disorder than a real glass has, and the composition may really crystallise or unmix.", "cell": "Number 1 of 6. One cell's values scatter about the glass's.", "atoms_in_the_cell": {"La": 10, "O": 67, "Si": 5, "Ti": 4, "Zr": 17}, "structure": {"method": "A learned potential's quench, last relaxed in r²SCAN+rVV10 by our DFT code.", "cubic_cell_side_angstrom": 11.077, "positions_angstrom": {"La": [[6.95, 2.95, 7.66], [8.57, 10.55, 9.13], [10.82, 1.29, 6.57], [0.04, 7.71, 3.63], [2.67, 2.4, 2.58], [3.24, 1.59, 8.74], [3.05, 6.56, 8.29], [10.72, 7.53, 7.36], [5.1, 9.75, 10.58], [8.03, 6.11, 2.12]], "O": [[6.59, 3.98, 10.13], [4.47, 9.96, 5.15], [1.74, 8.58, 7.99], [8.52, 5.85, 4.44], [1.21, 7.75, 1.44], [8.69, 8.07, 8.55], [10.74, 3.31, 10.73], [10.8, 10.25, 7.92], [1.92, 11.07, 6.85], [9.5, 3.02, 3.02], [4.51, 3.91, 1.02], [7.45, 9.84, 11.03], [6.52, 9.54, 8.17], [9.27, 5.18, 0.24], [6.44, 4.4, 3.24], [3.98, 4.58, 9.5], [9.21, 7.95, 0.85], [6.71, 1.12, 4.66], [1.39, 5.09, 9.88], [4.95, 1.5, 7.06], [3.35, 4.31, 3.87], [0.78, 3.65, 3.9], [5.6, 1.73, 2.33], [1.25, 5.38, 7.42], [5.08, 7.28, 9.37], [9.57, 1.2, 10.35], [9.32, 0.67, 4.78], [3.0, 6.31, 5.82], [3.83, 1.55, 4.69], [0.43, 1.73, 1.62], [8.33, 0.57, 2.36], [6.65, 5.43, 7.37], [2.02, 8.81, 4.67], [3.35, 6.2, 0.48], [8.09, 8.26, 3.4], [8.08, 3.5, 5.25], [10.89, 10.33, 11.04], [3.27, 11.01, 2.92], [3.45, 8.83, 0.64], [7.36, 6.53, 9.99], [4.76, 8.04, 6.84], [9.83, 5.73, 8.65], [1.76, 10.96, 9.49], [5.41, 3.66, 5.75], [4.04, 10.29, 8.39], [6.08, 9.82, 2.28], [7.65, 2.93, 1.2], [9.13, 3.26, 8.47], [8.15, 0.8, 7.01], [7.41, 9.9, 5.35], [10.35, 5.61, 2.69], [0.75, 2.16, 8.6], [10.92, 3.6, 6.34], [4.61, 0.97, 10.68], [9.72, 8.54, 5.44], [10.28, 9.81, 2.49], [0.19, 6.01, 5.19], [10.89, 7.71, 9.98], [2.32, 2.49, 10.83], [1.74, 4.38, 1.51], [3.36, 7.17, 2.85], [7.32, 7.44, 5.98], [5.88, 6.35, 1.32], [0.82, 0.73, 4.31], [5.38, 6.49, 4.28], [2.9, 3.13, 6.55], [7.12, 1.63, 9.79]], "Si": [[7.9, 0.36, 5.48], [2.85, 7.53, 1.31], [8.16, 8.45, 5.03], [1.35, 10.14, 8.14], [4.3, 2.52, 5.92]], "Ti": [[2.63, 4.35, 10.88], [10.92, 8.65, 0.42], [9.21, 6.65, 10.1], [5.09, 9.86, 7.09]], "Zr": [[0.05, 4.13, 8.53], [5.21, 0.06, 3.42], [5.49, 5.64, 10.56], [7.43, 2.59, 3.24], [8.65, 3.03, 10.43], [3.89, 7.76, 4.9], [9.96, 4.39, 4.63], [6.81, 7.37, 8.09], [0.47, 1.27, 10.58], [5.82, 2.37, 0.29], [2.44, 10.75, 4.79], [4.57, 5.34, 2.64], [1.81, 4.62, 5.46], [6.75, 5.32, 5.31], [8.08, 9.72, 1.81], [10.32, 0.68, 2.93], [10.91, 4.02, 1.62]]}}, "density": {"method": "The volume that VASP's r²SCAN+rVV10 gave after the learned potential's quench.", "known_error": "It was 4% from the measured density (root mean square) in 45 oxide glasses and dense films.", "g_per_cm3": 5.31}, "thermal_conductivity": {"method": "Calculated by the harmonic theory of Allen and Feldman, in r²SCAN+rVV10 without spin, by our plane-wave PAW DFT code. That relaxed the cell's atoms again at its volume, to 0.003 eV/Å, and found its force constants by perturbation theory, at 500 eV and Γ. They were interpolated to 4×4×4 wavevectors, with the long-ranged forces of the Born charges. A mode's diffusivity sums its couplings to the others by the heat flux, and we gave that sum's delta function a Gaussian's standard deviation of 1.1 meV, which is four spacings of the lower half of the modes. The modes have Bose–Einstein statistics, and the structure is frozen at every temperature. Anharmonicity, the long free paths of sound waves, any electrons' heat and a film's interfaces are left out.", "known_error": "It usually reads low, and it failed its check on films. For about 55 bulk oxide glasses at room temperature, it gave a median 0.8 of the measured value, and 0.65 to 1.1 for eight in ten. About a quarter of those were measured as diffusivities, which we multiplied by our own heat capacities. For 19 oxide and nitride films the median was 0.8 too, but that range was 0.5 to 1.6, and it predicted the changes between one laboratory's films no better than assuming none. In–Zn and In–Ga–Zn oxides read 0.45 to 0.75, and no oxide of Hf or Zr could be checked. Other temperatures are nearly unchecked, and the cold values can be much lower still, as Si₃N₄'s was at 100 K.", "at_300_k_w_per_m_k": 0.831, "along_x_y_and_z_at_300_k_w_per_m_k": [0.874, 0.796, 0.822], "by_temperature_w_per_m_k": {"100 K": 0.407, "150 K": 0.571, "200 K": 0.689, "250 K": 0.772, "300 K": 0.831, "400 K": 0.903, "500 K": 0.943, "600 K": 0.967}}, "dielectric_response": {"method": "Perturbation theory in r²SCAN+rVV10 by our DFT code, on a shifted 2×2×2 mesh, with the ions' part from the harmonic modes at Γ. One soft mode can dominate that part in a cell.", "known_error": "These weren't themselves checked against measurements. In 356 oxide cells both constants were a median 2% above those of a method in VASP, whose static constant erred by about 25% against measured oxides. That one was 1.6 to 1.8 times too high for five of nine films with much La or Zr, and only 0.4 to 0.6 of the four highest measured constants, those of Nb₂O₅, SrTa₂O₆, LaLuO₃ and a bismuth borate.", "electronic_dielectric_constant": 4.28, "static_dielectric_constant": 19.8, "mean_born_charges_e": {"La": 4.27, "O": -2.43, "Si": 3.58, "Ti": 4.43, "Zr": 4.98}}, "run_times": ["r²SCAN+rVV10 relaxation, perturbation theory with a field and Allen–Feldman sums in our DFT code (103 atoms): 675 s on 16 vCPUs (AMD EPYC)."]}